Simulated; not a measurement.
{"formula": "GeIrSe", "space_group": "P2_1", "property": "point defect", "of": {"defect": "I on Se's site", "site": ["Se", "2a", 0.1539, 0.7529, 0.6243]}, "method": {"name": "r²SCAN supercell at one k-point, searched from several starting structures in PBEsol, corrected for its size, and set against HSE06's band edges", "program": "VASP 6.6.1, with our DFT code for the band edges and the permittivity, and pydefect 0.10.1 for the correction"}, "notes": ["Charges from +1 to −1 were calculated, in a supercell of 72 atoms whose images lie 11.5 Å apart. There, at one mean-value k-point, away from Γ, VASP relaxed eleven defect structures with PBEsol, and then, with r²SCAN, the best at each charge that the defect held. A relaxation stops, often at its first step in the second functional, once it is predicted to gain under 4 meV more in the first or 8 meV in the second, and that gain is counted. One that runs out of steps may have up to 50 meV left. The size correction (after Kumagai and Oba) uses a static permittivity of 24 to 25 by axis. Of two sites it is on the one that is lowest at a charge of +1, by 0.22 eV in PBEsol. Its other charges were started only there, and on another site its levels may differ.", "I₂ is taken as no richer than at 1000 K and 1 bar, and all else is at 0 K.", "The remaining notes are on the crystal's structure and ground state.", "With spin–orbit coupling a gap in r²SCAN is usually too narrow, so it needn't be nearer the real one than the gap without."], "caution": "Some of these results are doubtful; see the notes after them.", "values": {"host_band_gap_eV": 1.35, "stable_charges": [1, 0], "further_charges_may_be_stable": true, "transition_levels": [{"charges": "+1/0", "above_valence_band_eV": 1.24, "below_conduction_band_eV": 0.11, "kind": "probably a shallow donor"}], "formation_energy_with_fermi_level_at_valence_band_top_eV": {"+1": 1.35, "0": 2.59}, "formation_energy_with_fermi_level_in_mid_gap_eV": 2.02, "growth_for_these_energies": {"favours_the_defect": "most", "chemical_potentials_from_elements_at_0_K_eV": {"I": -1.06, "Se": -0.72}, "in_equilibrium_with": ["I₂ gas at 1000 K and 1 bar", "elemental Ir", "solid Ge₃Ir₂Se₃ from the Materials Project", "solid IrGe from the Materials Project"]}, "unpaired_electrons": {"+1": 0, "0": 1}}, "structure": {"cell": {"a": 6.167, "b": 6.13, "c": 6.267, "beta": 113.92}, "sites": [["Ge", "2a", 0.1481, 0, 0.1285], ["Ge", "2a", 0.345, 0.494, 0.4279], ["Ir", "2a", 0.2708, 0.139, 0.5432], ["Ir", "2a", 0.2771, 0.64, 0.0442], ["Se", "2a", 0.1539, 0.7529, 0.6243], ["Se", "2a", 0.3368, 0.2591, 0.9382]], "relaxed_in": "r²SCAN", "starting_structure": "a calculated one from the Alexandria database"}, "ground_state": {"method": "r²SCAN", "program": "our DFT code", "energy_above_hull_meV_per_atom": 43, "magnetic_order": "none"}, "notes_on_the_results": {"notes": ["Aligned by the mean electrostatic potential, HSE06's valence-band top lies 0.24 eV below r²SCAN's, and its conduction-band bottom 0.16 eV above r²SCAN's, whose gap is 0.96 eV with the supercell's settings. These values leave out spin–orbit coupling, which narrows the ground state's gap by 0.14 eV. Unless it is said below, a deep level stays put while those edges move, so its depth changes by that edge's shift.", "At a charge of 0 the electron has a wide orbital made of the band's own states, so that electron's energy is counted from the conduction-band bottom, and moves with it from r²SCAN to HSE06.", "At a charge of +1, it has 3 Ir at 2.58 to 2.65 Å and 1 Ge at 2.77 Å, where Se had 3 Ir at 2.49 to 2.58 Å and 1 Ge at 2.57 Å. At a charge of 0, with one unpaired electron and 59% of the atoms' spin on three Ir and one Se, it has 3 Ir at 2.61 to 2.65 Å and 1 Ge at 2.76 Å, where Se had 3 Ir at 2.49 to 2.58 Å and 1 Ge at 2.57 Å.", "These energies put the crystal 2 meV per atom above its competing phases of other formulas, which is within the functional's error, so it is taken as level with them, which narrows the chemical potentials' range or fixes them.", "This method has missed carriers that trap themselves on low-spin Co in its oxides, so it may miss one on Ir here, and a level near a band edge may in truth be deeper. At a charge of −1 the extra electrons spread widely from each of the search's usual starting structures that settled in PBEsol, whose conduction band lies too low. So four distorted starting structures were relaxed again at a k-point where that band lies 0.14 eV higher. None gave a settled structure with those electrons localised in the gap. A DX centre isn't ruled out.", "With the Fermi level at the valence-band top, the formation energy is 4.01 eV at a charge of −1. By these runs that charge is never stable, and in a larger cell the defect may not keep it.", "The level (+1/0) is probably shallow, since nearly all of its depth is the correction for the cell's size. Only the nearest neighbours are listed, so longer bonds may be left out.", "The remaining notes are on the crystal's structure and ground state.", "The crystal lies 43 meV per atom above another structure of this formula, one built by analogy with a form of IrGeAs, in space group P2_1/c.", "At its size, the gap in r²SCAN is typically 20 to 40% too narrow, by our tests, and can be under half the real one."], "on_the_method": {"known_error": "Twenty donors' levels were 0.15 eV from measured ones on average, but the seven deeper than 0.1 eV were 0.4 off and the worst 1.4; formation energies were 0.5 eV off for Schottky and Frenkel pairs, nearly all in halides, and a like calculation of neutral oxygen vacancies was 0.8 eV off."}}, "run_times": {"this_property": ["Our DFT code, r²SCAN single point (12 atoms, 48 k-points): 11 s on 4 vCPUs (AMD EPYC).", "Our DFT code, HSE06 single point with band energies (12 atoms, 72 k-points, bands at 7 k-points): 3.8 min on 16 vCPUs (AMD EPYC).", "Our DFT code, r²SCAN single point with band energies (12 atoms, 96 k-points, bands at 4 k-points): 20 s on 4 vCPUs (AMD EPYC).", "Our DFT code, r²SCAN DFPT Γ-point phonons, permittivity and Born charges with their ground state (12 atoms, 5×5×5 k-mesh, further k-points of its own for the field's response): 2.1 min on 16 vCPUs (AMD EPYC).", "pydefect, finite-size charge corrections, 11 runs: 2 to 3 s each on 4 vCPUs (AMD EPYC), summing to 31 s.", "Its runs, timed or not, include those on the perfect crystal, and any on an element, but not those behind its hull of competing phases."]}}